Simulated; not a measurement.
{"formula": "Ta2Fe3Ge", "space_group": "P6_3/mmc", "property": "optical response and colour of a metal", "method": {"name": "r²SCAN", "program": "dft", "known_error": "In our tests on 21 metals, its reflectance near 633 nm missed the measured one by 4 percentage points in the median, but by 19 to 28 in copper, TiN and AuAl₂, and in an earlier test by 38 in VN."}, "notes": ["The spectrum is that of independent particles, without local fields or spin–orbit coupling. The free electrons' damping isn't calculated, but taken as 0.1 eV. The transitions between bands are smeared by 0.1 eV, and their lifetimes, which would smooth peaks and dips, are left out.", "A reflectance is a flat surface's at normal incidence, and the colour is that of its mirror reflection in daylight. They and ε are means over polarisations. The film is free-standing and has that mean ε, and the sunlight is AM1.5G. The sphere is far smaller than the wavelength, and a value for a range is a mean over photon energy.", "These are the figures of the magnetic order that is given, and can change much with that order. The plasma energy and colour can be far off if the moments are false.", "The lowest plasmon is taken as the first energy at which ε₁ rises through zero with an ε₂ under 2, or under 5 if that zero is sharp. The strongest peak of energy loss can lie far higher. Over 8 eV ε₁ often grazes zero, so the plasmon can be many eV wide, and another zero could have counted. Its energy hasn't been tested against measurement.", "The remaining notes are on the crystal's structure and ground state.", "r²SCAN can give a metal moments that are too large, or that the real one lacks, and can choose the wrong order."], "values": {"unscreened_plasma_energy_of_free_electrons_eV": 2.15, "least_unscreened_plasma_energy_over_polarisations_eV": 1.93, "polarisation_of_plasmon_and_onset": "along c", "lowest_plasmon_eV": 20.44, "interband_onset_eV": null, "reflectance_percent": {"450 nm": 55, "550 nm": 54, "633 nm": 55, "650 nm": 56}, "permittivity_at_633_nm": {"ε1": 0.93, "ε2": 22}, "interband_ε2": {"0.5 eV": 71, "0.75 eV": 58, "1 eV": 54, "1.25 eV": 39, "1.5 eV": 30, "2 eV": 22, "3 eV": 15, "5 eV": 10}, "colour_CIELAB": {"L*": 78, "a*": 0, "b*": 0, "C*": 0}, "sunlight_absorbed_by_an_opaque_piece_percent": 41, "daylight_through_a_10_nm_film_percent": 20, "width_of_hyperbolic_range_eV": 0.0, "absorption_of_a_small_sphere_in_water_um2_per_um3": {"400 to 700 nm": 13, "700 to 1350 nm": 4.1}, "mean_interband_ε2_from_800_to_2500_nm": 49}, "structure": {"cell": {"a": 4.84, "c": 8.063}, "sites": [["Ta", "4f", "1/3", "2/3", 0.0649], ["Fe", "6h", 0.828, 0.656, 0.25], ["Ge", "2a", 0, 0, 0]], "relaxed_in": "r²SCAN", "starting_structure": "a calculated one, made by putting other elements into a structure from the Materials Project or the Crystallography Open Database and relaxing it with the learned potential PET-OMat"}, "ground_state": {"method": "r²SCAN", "program": "dft", "energy_above_hull_meV_per_atom": 0, "magnetic_order": "antiferromagnetic"}, "notes_on_the_results": {"notes": ["The free electrons' plasma energy is 2.15 eV (1.9 across c and 2.5 along c). The plasmon is given for light polarised along c, where the crystal conducts best. That polarisation's ε₁ first rises through zero at 1.09 eV, but with an ε₂ of 35 that is too damped to count as a plasmon. The lowest zero that is sharp, or has little loss, is the plasmon at 20.44 eV.", "For light polarised along c, the ε₂ of the transitions between bands is already over 1 at 0.3 eV, the lowest energy that is looked at, so no onset is given. A clear window, in which it stays under 1 just above the plasmon, is looked for only where the plasmon lies under 5 eV.", "At 633 nm, by axis, ε is 2.4 + 22i across c and −2.0 + 24i along c. Depending on the polarisation, it reflects 53% across c and 58% along c, a contrast of 5 points.", "The absorption of a small sphere of it in water has no strong, clear peak between 0.5 and 5 eV, but rises to 50 μm² per μm³ by 5 eV. The sphere's plasmon needs ε₁ near −3.5 and a small ε₂.", "From 0.34 eV to 1.66 eV, ε₁ is negative for one polarisation and positive for another, and that is the widest of several such stretches. But to count as hyperbolic it has to be larger in size than ε₂ in both, and no such range is 0.05 eV wide. Within that stretch it comes nearest at 0.51 eV, where ε is 17 + 73i across c and −18 + 75i along c."]}, "run_times": {"this_property": ["r²SCAN single point with independent-particle optics (12 atoms, 600 k-points, 191 bands, k·p interpolation between the k-points, spin-polarised): 95 s on 16 vCPUs (AMD EPYC)."]}}